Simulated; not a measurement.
{"series": "F on the dangling bonds in a stack of SiO₂ on relaxed Si₀.₇₅Ge₀.₂₅(001)", "what_changes": "the site", "about": "These values are gathered from the members' own records, and the series may have further members that aren't given here. A pair of members is compared in the methods that have both. The methods disagree on it if two put it in opposite orders, each by more than any stated margin, and it's otherwise too close to tell if one is within that margin. Signs are counted likewise. A percentage is null where the mean size is within the margin. Agreement between methods doesn't show that they're right.", "quantities": [{"quantity": "the binding energy against the free atoms or radicals, in eV, with the Fermi level at mid-gap in Si₀.₇₅Ge₀.₂₅", "methods_and_checks": ["Plane-wave PAW DFT, with waves that fade out about a cutoff of 510 eV and end at 561, the one k-point (¼, ¼, ¼) and 0.01 eV of Gaussian smearing. The meta-GGA r²SCAN and the screened hybrid HSE06 each relaxed all the atoms, at a fixed lattice. The learned potential PET-MAD proposed the forms. Each defect is in its lowest held charge, and a group such as OH is whole unless a note says otherwise. A layer's band edges are calculated apart, in the same functional on a k-mesh, and lined up by the potential at its inner atoms. They are the bulk material's, and lack a thin layer's confinement, though a monolayer's are those of the lone sheet. A crystal's have r²SCAN's shift from spin–orbit coupling, which nothing else has, and a glass's lie in the tails of its bands. Against 10 measured activation energies of H₂'s reaction with dangling bonds and of the H's loss, with zero-point terms, HSE06 was 0.35 eV off on average (16% of their size). That missed our marks, but beat predicting no change between like cases. The others' mean misses were: HISS 0.36 eV (17%), r²SCAN 0.39 eV (18%). At the Si and Ge of a channel, its barriers counted from H₂ in the gas were on average 0.33 eV too low (21%), and its energies to free an H atom 0.48 eV too high (18%). Some of the measured barriers count from H₂ dissolved in the oxide, which could move that first error by 0.1 eV (6%) either way. Those are all in Si, SiGe, SiC or SiO₂, and no other material's, passivant's or step's energy was checked. r²SCAN's anharmonic X–H stretches were on average 2.6% from 12 measured ones, some of them on free surfaces. That failed our check, as it did no better between like cases than predicting no change. Against 10 measured levels of dangling bonds at Si and SiC under SiO₂, HSE06 was 0.58 eV off on average (28% of the gap). That failed our check, as it did no better between like cases than predicting no change. On Si its +1/0 levels were on average 0.31 eV too low (28%), and its 0/−1 levels 0.13 eV too high (12%). On SiC those of a C adatom over a second-layer C, which may not be the measured centre, were 2.01 eV too high (62%). Against 46 measured levels of main-group defects in bulk crystals, placed in the middle of such stacks' channels, HSE06 gave a value for 43, and was 0.13 eV off on average (7% of the gap). That missed our marks, but beat predicting no change between like cases. Against 24 measured levels of transition metals placed likewise, HSE06 was 0.18 eV off on average (13% of the gap). That passed our check. Against 9 measured levels in insulators, which are less surely assigned, HSE06 gave a value for 7, and was 0.54 eV off on average (8% of the insulator's calculated gap), mostly too low. That missed our marks, but beat predicting no change between like cases. Against 36 measured valence offsets at insulators, HSE06 was 0.73 eV off on average (36% of their size), mostly too low. That missed our marks, but beat predicting no change between like cases. HSE06's isotropic hyperfine couplings were a median of 22% from 9 measured ones. That missed our marks, but beat predicting no change between like cases. On SiO₂ on relaxed Si₀.₇₅Ge₀.₂₅(001): The alloy's order has two planes of pure Si and two of half Ge in turn, which a trend with depth will follow."], "members": [{"member": "a dangling bond on Ge, backed by three Si, at H109, 0.6 Å into the Si₀.₇₅Ge₀.₂₅ from interface 2, relaxed Si₀.₇₅Ge₀.₂₅(001) under SiO₂", "note": "At mid-gap HSE06 has the charge −1 when bare, and 0 with the passivant. The stack was built round an H atom at this site, so a larger passivant may have less room than one that was there as the insulator grew.", "HSE06": 4.55, "HISS": 4.83, "r²SCAN": 4.64}, {"member": "a dangling bond on Ge, backed by three Si, at H112, 0.6 Å into the Si₀.₇₅Ge₀.₂₅ from interface 2, relaxed Si₀.₇₅Ge₀.₂₅(001) under SiO₂", "note": "The stack was built round an H atom at this site, so a larger passivant may have less room than one that was there as the insulator grew.", "HSE06": 4.52, "HISS": 4.6, "r²SCAN": 4.67}, {"member": "a dangling bond on Ge, backed by two Si and one Ge, at H106, 0.9 Å into the Si₀.₇₅Ge₀.₂₅ from interface 1, relaxed Si₀.₇₅Ge₀.₂₅(001) under SiO₂", "note": "At mid-gap HSE06 has the charge −1 when bare, and 0 with the passivant. The stack was built round an H atom at this site, so a larger passivant may have less room than one that was there as the insulator grew. In HSE06's charge −1 the passivant has left the defect's own atoms, and bonds to Si97. In HSE06's charge −2 the passivant has left the defect's own atoms, and bonds to Si97. Bare: In r²SCAN the search found a lower electronic state for charge +1, whose energy is given without a relaxation of its own. With the passivant: In HSE06's charge −1 and −2 every held start rebonded, so that the defect left the site at which it was made, or spread into the glass. A level to a charge that stayed includes that rearrangement, which needn't be undone when the carrier returns.", "HSE06": 4.82, "HISS": 4.93, "r²SCAN": 4.95}, {"member": "a dangling bond on Ge, backed by two Si and one Ge, at H107, 1.4 Å into the Si₀.₇₅Ge₀.₂₅ from interface 1, relaxed Si₀.₇₅Ge₀.₂₅(001) under SiO₂", "note": "The stack was built round an H atom at this site, so a larger passivant may have less room than one that was there as the insulator grew.", "HSE06": 4.46, "HISS": 4.57, "r²SCAN": 4.66}], "agreement": {"margin": 0.05, "all methods": {"on_each_member's_sign": {"agree": 4, "disagree": 0}, "on_each_pair's_order": {"agree": 3, "disagree": 0, "too_close_to_tell": 3}}, "HISS against HSE06": {"on_each_member's_sign": {"agree": 4, "disagree": 0}, "on_each_pair's_order": {"agree": 4, "disagree": 0, "too_close_to_tell": 2}, "mean_difference": 0.145, "mean_absolute_difference_as_percent_of_the_mean_size": 3.2, "mean_absolute_difference_in_changes_between_members_as_percent_of_their_mean_size": 54.1}, "r²SCAN against HSE06": {"on_each_member's_sign": {"agree": 4, "disagree": 0}, "on_each_pair's_order": {"agree": 3, "disagree": 0, "too_close_to_tell": 3}, "mean_difference": 0.143, "mean_absolute_difference_as_percent_of_the_mean_size": 3.1, "mean_absolute_difference_in_changes_between_members_as_percent_of_their_mean_size": 31.5}}}, {"quantity": "the energy that passivation takes up, in eV, with atoms exchanged with their elements and the Fermi level at mid-gap in Si₀.₇₅Ge₀.₂₅", "methods_and_checks": ["Plane-wave PAW DFT, with waves that fade out about a cutoff of 510 eV and end at 561, the one k-point (¼, ¼, ¼) and 0.01 eV of Gaussian smearing. The meta-GGA r²SCAN and the screened hybrid HSE06 each relaxed all the atoms, at a fixed lattice. The learned potential PET-MAD proposed the forms. Each defect is in its lowest held charge, and a group such as OH is whole unless a note says otherwise. A layer's band edges are calculated apart, in the same functional on a k-mesh, and lined up by the potential at its inner atoms. They are the bulk material's, and lack a thin layer's confinement, though a monolayer's are those of the lone sheet. A crystal's have r²SCAN's shift from spin–orbit coupling, which nothing else has, and a glass's lie in the tails of its bands. Against 10 measured activation energies of H₂'s reaction with dangling bonds and of the H's loss, with zero-point terms, HSE06 was 0.35 eV off on average (16% of their size). That missed our marks, but beat predicting no change between like cases. The others' mean misses were: HISS 0.36 eV (17%), r²SCAN 0.39 eV (18%). At the Si and Ge of a channel, its barriers counted from H₂ in the gas were on average 0.33 eV too low (21%), and its energies to free an H atom 0.48 eV too high (18%). Some of the measured barriers count from H₂ dissolved in the oxide, which could move that first error by 0.1 eV (6%) either way. Those are all in Si, SiGe, SiC or SiO₂, and no other material's, passivant's or step's energy was checked. r²SCAN's anharmonic X–H stretches were on average 2.6% from 12 measured ones, some of them on free surfaces. That failed our check, as it did no better between like cases than predicting no change. Against 10 measured levels of dangling bonds at Si and SiC under SiO₂, HSE06 was 0.58 eV off on average (28% of the gap). That failed our check, as it did no better between like cases than predicting no change. On Si its +1/0 levels were on average 0.31 eV too low (28%), and its 0/−1 levels 0.13 eV too high (12%). On SiC those of a C adatom over a second-layer C, which may not be the measured centre, were 2.01 eV too high (62%). Against 46 measured levels of main-group defects in bulk crystals, placed in the middle of such stacks' channels, HSE06 gave a value for 43, and was 0.13 eV off on average (7% of the gap). That missed our marks, but beat predicting no change between like cases. Against 24 measured levels of transition metals placed likewise, HSE06 was 0.18 eV off on average (13% of the gap). That passed our check. Against 9 measured levels in insulators, which are less surely assigned, HSE06 gave a value for 7, and was 0.54 eV off on average (8% of the insulator's calculated gap), mostly too low. That missed our marks, but beat predicting no change between like cases. Against 36 measured valence offsets at insulators, HSE06 was 0.73 eV off on average (36% of their size), mostly too low. That missed our marks, but beat predicting no change between like cases. HSE06's isotropic hyperfine couplings were a median of 22% from 9 measured ones. That missed our marks, but beat predicting no change between like cases. On SiO₂ on relaxed Si₀.₇₅Ge₀.₂₅(001): The alloy's order has two planes of pure Si and two of half Ge in turn, which a trend with depth will follow."], "members": [{"member": "a dangling bond on Ge, backed by three Si, at H109, 0.6 Å into the Si₀.₇₅Ge₀.₂₅ from interface 2, relaxed Si₀.₇₅Ge₀.₂₅(001) under SiO₂", "note": "At mid-gap HSE06 has the charge −1 when bare, and 0 with the passivant. The stack was built round an H atom at this site, so a larger passivant may have less room than one that was there as the insulator grew.", "HSE06": -3.77, "HISS": -4.19, "r²SCAN": -3.78}, {"member": "a dangling bond on Ge, backed by three Si, at H112, 0.6 Å into the Si₀.₇₅Ge₀.₂₅ from interface 2, relaxed Si₀.₇₅Ge₀.₂₅(001) under SiO₂", "note": "The stack was built round an H atom at this site, so a larger passivant may have less room than one that was there as the insulator grew.", "HSE06": -3.75, "HISS": -3.95, "r²SCAN": -3.81}, {"member": "a dangling bond on Ge, backed by two Si and one Ge, at H106, 0.9 Å into the Si₀.₇₅Ge₀.₂₅ from interface 1, relaxed Si₀.₇₅Ge₀.₂₅(001) under SiO₂", "note": "At mid-gap HSE06 has the charge −1 when bare, and 0 with the passivant. The stack was built round an H atom at this site, so a larger passivant may have less room than one that was there as the insulator grew. In HSE06's charge −1 the passivant has left the defect's own atoms, and bonds to Si97. In HSE06's charge −2 the passivant has left the defect's own atoms, and bonds to Si97. Bare: In r²SCAN the search found a lower electronic state for charge +1, whose energy is given without a relaxation of its own. With the passivant: In HSE06's charge −1 and −2 every held start rebonded, so that the defect left the site at which it was made, or spread into the glass. A level to a charge that stayed includes that rearrangement, which needn't be undone when the carrier returns.", "HSE06": -4.04, "HISS": -4.28, "r²SCAN": -4.09}, {"member": "a dangling bond on Ge, backed by two Si and one Ge, at H107, 1.4 Å into the Si₀.₇₅Ge₀.₂₅ from interface 1, relaxed Si₀.₇₅Ge₀.₂₅(001) under SiO₂", "note": "The stack was built round an H atom at this site, so a larger passivant may have less room than one that was there as the insulator grew.", "HSE06": -3.69, "HISS": -3.92, "r²SCAN": -3.81}], "agreement": {"margin": 0.05, "all methods": {"on_each_member's_sign": {"agree": 4, "disagree": 0}, "on_each_pair's_order": {"agree": 3, "disagree": 0, "too_close_to_tell": 3}}, "HISS against HSE06": {"on_each_member's_sign": {"agree": 4, "disagree": 0}, "on_each_pair's_order": {"agree": 4, "disagree": 0, "too_close_to_tell": 2}, "mean_difference": -0.273, "mean_absolute_difference_as_percent_of_the_mean_size": 7.1, "mean_absolute_difference_in_changes_between_members_as_percent_of_their_mean_size": 62.6}, "r²SCAN against HSE06": {"on_each_member's_sign": {"agree": 4, "disagree": 0}, "on_each_pair's_order": {"agree": 3, "disagree": 0, "too_close_to_tell": 3}, "mean_difference": -0.06, "mean_absolute_difference_as_percent_of_the_mean_size": 1.6, "mean_absolute_difference_in_changes_between_members_as_percent_of_their_mean_size": 31.8}}}]}